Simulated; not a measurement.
{"formula": "ZrSnS3", "space_group": "Pnma", "property": "shifts of the vibrations at Γ with pressure", "method": {"name": "harmonic modes at Γ, from force constants by displacements in r²SCAN+rVV10, in cells with 2% less and more volume, with the shape and atoms relaxed", "program": "The DFT code, with our own scripts for the modes and their slopes", "known_error": "In our tests on 14 insulators without moments, half of 62 measured slopes, all under 10 cm⁻¹ per GPa, were met within 0.4, and nine in ten within 1.1."}, "notes": ["A Grüneisen parameter is −d ln ν/d ln V, and a slope is that times the frequency over the bulk modulus, both at zero pressure and 0 K.", "Under 50 cm⁻¹ neither a Grüneisen parameter nor a slope counts as a value, since a small error in the forces can change them much.", "In our tests, two codes' Grüneisen parameters differed by up to 0.15 for lines above 170 cm⁻¹, and mostly by up to 0.4 for those from 90 to 150, and none under 90 was compared. For a line near 90 cm⁻¹ that pressure softens fast, they were −5.9 and −4.4.", "Polar modes are taken at their transverse frequencies.", "The values leave out spin–orbit coupling.", "The remaining notes are on the crystal's structure and ground state.", "The gap in r²SCAN+rVV10 is typically 20 to 30% too narrow, by our tests."], "values": {"highest_mode_slope_cm-1_per_GPa": 5.6, "highest_mode_gruneisen_parameter": 0.51, "least_gruneisen_parameter_of_modes_from_50_cm-1": -0.91, "modes": [{"frequency_cm-1": 33, "symmetry": "Au", "allowed_in": "neither Raman nor infrared", "gruneisen_parameter": null, "slope_cm-1_per_GPa": null, "kinetic_energy_and_motion": "Sn 41%, Zr 31%, S 28%"}, {"frequency_cm-1": 35, "symmetry": "B1u", "allowed_in": "infrared", "gruneisen_parameter": null, "slope_cm-1_per_GPa": null, "kinetic_energy_and_motion": "Sn 42%, Zr 31%, S 27%"}, {"frequency_cm-1": 39, "symmetry": "B3u", "allowed_in": "infrared", "gruneisen_parameter": null, "slope_cm-1_per_GPa": null, "kinetic_energy_and_motion": "Sn 89%"}, {"frequency_cm-1": 43, "symmetry": "Ag", "allowed_in": "Raman", "gruneisen_parameter": null, "slope_cm-1_per_GPa": null, "kinetic_energy_and_motion": "Sn 86%"}, {"frequency_cm-1": 51, "symmetry": "B2g", "allowed_in": "Raman", "gruneisen_parameter": 4.1, "slope_cm-1_per_GPa": 6.9, "kinetic_energy_and_motion": "Sn 81%, S 17%"}, {"frequency_cm-1": 51, "symmetry": "B1g", "allowed_in": "Raman", "gruneisen_parameter": 0.9, "slope_cm-1_per_GPa": 1.5, "kinetic_energy_and_motion": "Sn 76%, S 15%"}, {"frequency_cm-1": 55, "symmetry": "B3g", "allowed_in": "Raman", "gruneisen_parameter": 1.1, "slope_cm-1_per_GPa": 1.9, "kinetic_energy_and_motion": "Sn 78%"}, {"frequency_cm-1": 58, "symmetry": "B1u", "allowed_in": "infrared", "gruneisen_parameter": 4.2, "slope_cm-1_per_GPa": 8.0, "kinetic_energy_and_motion": "Sn 48%, Zr 28%, S 23%"}, {"frequency_cm-1": 64, "symmetry": "Ag", "allowed_in": "Raman", "gruneisen_parameter": 0.2, "slope_cm-1_per_GPa": 0.4, "kinetic_energy_and_motion": "Sn 59%, Zr 25%, S 16%"}, {"frequency_cm-1": 67, "symmetry": "B2g", "allowed_in": "Raman", "gruneisen_parameter": 1.0, "slope_cm-1_per_GPa": 2.2, "kinetic_energy_and_motion": "Zr 63%, S 28%"}, {"frequency_cm-1": 71, "symmetry": "Au", "allowed_in": "neither Raman nor infrared", "gruneisen_parameter": 0.2, "slope_cm-1_per_GPa": 0.6, "kinetic_energy_and_motion": "Sn 46%, Zr 41%"}, {"frequency_cm-1": 73, "symmetry": "B2u", "allowed_in": "infrared", "gruneisen_parameter": 0.4, "slope_cm-1_per_GPa": 0.9, "kinetic_energy_and_motion": "Sn 47%, Zr 41%"}, {"frequency_cm-1": 75, "symmetry": "B3u", "allowed_in": "infrared", "gruneisen_parameter": 3.9, "slope_cm-1_per_GPa": 9.8, "kinetic_energy_and_motion": "Zr 58%, S 37%"}, {"frequency_cm-1": 77, "symmetry": "Ag", "allowed_in": "Raman", "gruneisen_parameter": 1.1, "slope_cm-1_per_GPa": 2.8, "kinetic_energy_and_motion": "Zr 55%, S 24%, Sn 21%"}, {"frequency_cm-1": 83, "symmetry": "B1g", "allowed_in": "Raman", "gruneisen_parameter": 0.7, "slope_cm-1_per_GPa": 1.9, "kinetic_energy_and_motion": "Zr 78%"}, {"frequency_cm-1": 84, "symmetry": "B3g", "allowed_in": "Raman", "gruneisen_parameter": 0.8, "slope_cm-1_per_GPa": 2.2, "kinetic_energy_and_motion": "Zr 80%"}, {"frequency_cm-1": 86, "symmetry": "B2g", "allowed_in": "Raman", "gruneisen_parameter": 1.2, "slope_cm-1_per_GPa": 3.5, "kinetic_energy_and_motion": "Sn 76%"}, {"frequency_cm-1": 118, "symmetry": "B3u", "allowed_in": "infrared", "gruneisen_parameter": -0.3, "slope_cm-1_per_GPa": -1.2, "kinetic_energy_and_motion": "Sn 43%, Zr 29%, S 28%"}, {"frequency_cm-1": 120, "symmetry": "B1u", "allowed_in": "infrared", "gruneisen_parameter": -0.1, "slope_cm-1_per_GPa": -0.4, "kinetic_energy_and_motion": "Sn 47%, S 30%, Zr 23%"}, {"frequency_cm-1": 160, "symmetry": "Ag", "allowed_in": "Raman", "gruneisen_parameter": 0.6, "slope_cm-1_per_GPa": 3.1, "kinetic_energy_and_motion": "Zr 47%, S 43%"}, {"frequency_cm-1": 162, "symmetry": "B2g", "allowed_in": "Raman", "gruneisen_parameter": 0.6, "slope_cm-1_per_GPa": 3.2, "kinetic_energy_and_motion": "Zr 57%, S 37%"}, {"frequency_cm-1": 172, "symmetry": "Au", "allowed_in": "neither Raman nor infrared", "gruneisen_parameter": 1.26, "slope_cm-1_per_GPa": 7.2, "kinetic_energy_and_motion": "S 70%, Zr 27%; stretches Zr–S"}, {"frequency_cm-1": 172, "symmetry": "B2u", "allowed_in": "infrared", "gruneisen_parameter": 1.12, "slope_cm-1_per_GPa": 6.4, "kinetic_energy_and_motion": "S 67%, Zr 28%; stretches Zr–S"}, {"frequency_cm-1": 187, "symmetry": "B3u", "allowed_in": "infrared", "gruneisen_parameter": -0.87, "slope_cm-1_per_GPa": -5.4, "kinetic_energy_and_motion": "S 88%; stretches Sn–S"}, {"frequency_cm-1": 193, "symmetry": "B1u", "allowed_in": "infrared", "gruneisen_parameter": -0.91, "slope_cm-1_per_GPa": -5.8, "kinetic_energy_and_motion": "S 83%; stretches Sn–S"}, {"frequency_cm-1": 195, "symmetry": "B3g", "allowed_in": "Raman", "gruneisen_parameter": 1.02, "slope_cm-1_per_GPa": 6.6, "kinetic_energy_and_motion": "S 88%; stretches Zr–S"}, {"frequency_cm-1": 195, "symmetry": "B1g", "allowed_in": "Raman", "gruneisen_parameter": 0.97, "slope_cm-1_per_GPa": 6.2, "kinetic_energy_and_motion": "S 86%; stretches Zr–S"}, {"frequency_cm-1": 202, "symmetry": "Ag", "allowed_in": "Raman", "gruneisen_parameter": -0.69, "slope_cm-1_per_GPa": -4.6, "kinetic_energy_and_motion": "S 85%; stretches Sn–S"}, {"frequency_cm-1": 212, "symmetry": "B2g", "allowed_in": "Raman", "gruneisen_parameter": -0.61, "slope_cm-1_per_GPa": -4.3, "kinetic_energy_and_motion": "S 87%; stretches Sn–S"}, {"frequency_cm-1": 224, "symmetry": "B2u", "allowed_in": "infrared", "gruneisen_parameter": 0.06, "slope_cm-1_per_GPa": 0.4, "kinetic_energy_and_motion": "S 90%; stretches Sn–S"}, {"frequency_cm-1": 224, "symmetry": "B1g", "allowed_in": "Raman", "gruneisen_parameter": 0.01, "slope_cm-1_per_GPa": 0.0, "kinetic_energy_and_motion": "S 91%; stretches Sn–S"}, {"frequency_cm-1": 226, "symmetry": "Au", "allowed_in": "neither Raman nor infrared", "gruneisen_parameter": 0.04, "slope_cm-1_per_GPa": 0.3, "kinetic_energy_and_motion": "S 89%; stretches Sn–S"}, {"frequency_cm-1": 227, "symmetry": "B3g", "allowed_in": "Raman", "gruneisen_parameter": 0.05, "slope_cm-1_per_GPa": 0.4, "kinetic_energy_and_motion": "S 90%; stretches Sn–S"}, {"frequency_cm-1": 240, "symmetry": "B1u", "allowed_in": "infrared", "gruneisen_parameter": 0.24, "slope_cm-1_per_GPa": 1.9, "kinetic_energy_and_motion": "S 76%, Zr 17%; stretches Zr–S and Sn–S"}, {"frequency_cm-1": 241, "symmetry": "B2u", "allowed_in": "infrared", "gruneisen_parameter": 0.57, "slope_cm-1_per_GPa": 4.5, "kinetic_energy_and_motion": "S 99%; stretches Zr–S"}, {"frequency_cm-1": 242, "symmetry": "Au", "allowed_in": "neither Raman nor infrared", "gruneisen_parameter": 0.61, "slope_cm-1_per_GPa": 4.9, "kinetic_energy_and_motion": "S 99%; stretches Zr–S"}, {"frequency_cm-1": 244, "symmetry": "B3u", "allowed_in": "infrared", "gruneisen_parameter": -0.21, "slope_cm-1_per_GPa": -1.7, "kinetic_energy_and_motion": "S 73%, Zr 17%; stretches Zr–S and Sn–S"}, {"frequency_cm-1": 250, "symmetry": "B1g", "allowed_in": "Raman", "gruneisen_parameter": 0.56, "slope_cm-1_per_GPa": 4.6, "kinetic_energy_and_motion": "S 99%; stretches Zr–S"}, {"frequency_cm-1": 250, "symmetry": "B3g", "allowed_in": "Raman", "gruneisen_parameter": 0.55, "slope_cm-1_per_GPa": 4.5, "kinetic_energy_and_motion": "S 99%; stretches Zr–S"}, {"frequency_cm-1": 256, "symmetry": "Ag", "allowed_in": "Raman", "gruneisen_parameter": -0.07, "slope_cm-1_per_GPa": -0.6, "kinetic_energy_and_motion": "S 89%; stretches Sn–S"}, {"frequency_cm-1": 261, "symmetry": "B2g", "allowed_in": "Raman", "gruneisen_parameter": 0.62, "slope_cm-1_per_GPa": 5.3, "kinetic_energy_and_motion": "S 83%, Zr 17%; stretches Zr–S"}, {"frequency_cm-1": 264, "symmetry": "B2g", "allowed_in": "Raman", "gruneisen_parameter": 0.01, "slope_cm-1_per_GPa": 0.1, "kinetic_energy_and_motion": "S 84%; stretches Sn–S"}, {"frequency_cm-1": 265, "symmetry": "Ag", "allowed_in": "Raman", "gruneisen_parameter": 0.47, "slope_cm-1_per_GPa": 4.1, "kinetic_energy_and_motion": "S 81%; stretches Zr–S"}, {"frequency_cm-1": 268, "symmetry": "B3u", "allowed_in": "infrared", "gruneisen_parameter": 0.42, "slope_cm-1_per_GPa": 3.8, "kinetic_energy_and_motion": "S 97%; stretches Zr–S and Sn–S"}, {"frequency_cm-1": 285, "symmetry": "B1u", "allowed_in": "infrared", "gruneisen_parameter": 0.78, "slope_cm-1_per_GPa": 7.3, "kinetic_energy_and_motion": "S 98%; stretches Zr–S and Sn–S"}, {"frequency_cm-1": 289, "symmetry": "B3u", "allowed_in": "infrared", "gruneisen_parameter": 0.25, "slope_cm-1_per_GPa": 2.3, "kinetic_energy_and_motion": "S 75%, Zr 19%; stretches Zr–S"}, {"frequency_cm-1": 289, "symmetry": "Ag", "allowed_in": "Raman", "gruneisen_parameter": 0.54, "slope_cm-1_per_GPa": 5.2, "kinetic_energy_and_motion": "S 80%, Zr 17%; stretches Zr–S"}, {"frequency_cm-1": 295, "symmetry": "B1u", "allowed_in": "infrared", "gruneisen_parameter": 0.21, "slope_cm-1_per_GPa": 2.0, "kinetic_energy_and_motion": "S 75%, Zr 16%; stretches Zr–S and Sn–S"}, {"frequency_cm-1": 304, "symmetry": "B2g", "allowed_in": "Raman", "gruneisen_parameter": 0.48, "slope_cm-1_per_GPa": 4.8, "kinetic_energy_and_motion": "S 84%; stretches Zr–S"}, {"frequency_cm-1": 306, "symmetry": "B1u", "allowed_in": "infrared", "gruneisen_parameter": 0.25, "slope_cm-1_per_GPa": 2.6, "kinetic_energy_and_motion": "S 58%, Zr 40%; stretches Zr–S"}, {"frequency_cm-1": 311, "symmetry": "Ag", "allowed_in": "Raman", "gruneisen_parameter": 0.48, "slope_cm-1_per_GPa": 5.0, "kinetic_energy_and_motion": "S 76%, Zr 21%; stretches Zr–S"}, {"frequency_cm-1": 315, "symmetry": "B2g", "allowed_in": "Raman", "gruneisen_parameter": 0.62, "slope_cm-1_per_GPa": 6.5, "kinetic_energy_and_motion": "S 92%; stretches Zr–S and Sn–S"}, {"frequency_cm-1": 324, "symmetry": "B1u", "allowed_in": "infrared", "gruneisen_parameter": 0.33, "slope_cm-1_per_GPa": 3.6, "kinetic_energy_and_motion": "S 98%; stretches Zr–S"}, {"frequency_cm-1": 325, "symmetry": "B3u", "allowed_in": "infrared", "gruneisen_parameter": 0.37, "slope_cm-1_per_GPa": 4.0, "kinetic_energy_and_motion": "S 94%; stretches Zr–S"}, {"frequency_cm-1": 330, "symmetry": "Ag", "allowed_in": "Raman", "gruneisen_parameter": 0.56, "slope_cm-1_per_GPa": 6.1, "kinetic_energy_and_motion": "S 93%; stretches Zr–S"}, {"frequency_cm-1": 337, "symmetry": "B2g", "allowed_in": "Raman", "gruneisen_parameter": 0.49, "slope_cm-1_per_GPa": 5.4, "kinetic_energy_and_motion": "S 75%, Zr 25%; stretches Zr–S"}, {"frequency_cm-1": 337, "symmetry": "B3u", "allowed_in": "infrared", "gruneisen_parameter": 0.51, "slope_cm-1_per_GPa": 5.6, "kinetic_energy_and_motion": "S 68%, Zr 30%; stretches Zr–S"}], "bulk_modulus_GPa": 30, "percent_change_of_axes_for_1_percent_of_volume": {"a": 0.43, "b": 0.12, "c": 0.45}}, "structure": {"cell": {"a": 9.303, "b": 3.728, "c": 13.83}, "sites": [["Zr", "4c", 0.1622, 0.25, 0.0484], ["Sn", "4c", 0.0445, 0.25, 0.6715], ["S", "4c", 0.0113, 0.25, 0.8921], ["S", "4c", 0.1702, 0.25, 0.4928], ["S", "4c", 0.2719, 0.25, 0.2167]], "relaxed_in": "r²SCAN+rVV10", "starting_structure": "a measured one from the Crystallography Open Database"}, "ground_state": {"method": "r²SCAN+rVV10", "program": "dft", "energy_above_hull_meV_per_atom": 0, "magnetic_order": "none"}, "notes_on_the_results": {"notes": ["A separate calculation of its harmonic spectrum, by frozen waves, found no imaginary mode at its own wavevectors."]}, "run_times": {"this_property": ["r²SCAN+rVV10 relaxation in a fixed cell, 6 runs (20 atoms, 84 k-points): from 12 s (1 step) to 31 s (6 steps) on 16 vCPUs (AMD EPYC), summing to 2.3 min.", "r²SCAN+rVV10 finite-difference Γ-point phonons with their ground state, 2 runs (20 atoms): 3.5 min (60 k-points) and 6.4 min (198 k-points) on 16 vCPUs.", "r²SCAN+rVV10 finite-difference Γ-point phonons with their ground state, 2 runs (20 atoms, 198 k-points): 9.8 to 11 min each on 16 vCPUs (Intel Xeon).", "Together these used 8.7 vCPU-hours."]}}